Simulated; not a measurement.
{"formula": "CoPd2Al8", "space_group": "C2/m", "property": "electric field gradients and quadrupole couplings", "method": {"name": "r²SCAN", "program": "our DFT code", "known_error": "In our tests on 74 crystals, 83 quadrupole couplings of various elements lay typically 10% from the measured ones, and within 25% four times in five, though small ones can be far off."}, "notes": ["The gradients are for atoms at rest. Vzz is the tensor's principal value of largest size. A coupling is the size of eQVzz/h, for the isotope's tabulated quadrupole moment Q (Stone, IAEA, INDC(NDS)-0833, 2021). A site's number counts its element's sites in the structure's order.", "The gradient at Pd is what is left of large parts that cancel. In our repeats of gradients over 0.3 × 10²¹ V/m² that passed our other checks, our DFT code's and VASP's sizes differed by over a quarter at 3 of 36 sites of Pd and 12 of 55 of Pt.", "The remaining notes are on the crystal's structure and ground state.", "r²SCAN puts the magnetic metals Cr, Fe and Co too low in energy beside many of their compounds, so one that has been made can seem unstable, most of all where that element is among its competing phases."], "caution": "Some of these results are doubtful; see the notes after them.", "values": {"sites": {"Co": {"Vzz_1e21_V_per_m2": -5.03, "asymmetry": 0.86, "isotope": "59Co", "quadrupole_coupling_size_MHz": 51.1, "highest_NQR_line_MHz": 10.1}, "Pd": {"Vzz_1e21_V_per_m2": 4.11, "asymmetry": 0.41, "isotope": "105Pd", "quadrupole_coupling_size_MHz": 65.5, "highest_NQR_line_MHz": 19.1}, "Al1": {"Vzz_1e21_V_per_m2": -3.05, "asymmetry": 0.03, "Vzz_axis": "towards a neighbouring Co", "isotope": "27Al", "quadrupole_coupling_size_MHz": 10.8, "highest_NQR_line_MHz": 3.25}, "Al2": {"Vzz_1e21_V_per_m2": -2.0, "asymmetry": 0.5, "Vzz_axis": "towards a neighbouring Co", "isotope": "27Al", "quadrupole_coupling_size_MHz": 7.07, "highest_NQR_line_MHz": 2.03}, "Al3": {"Vzz_1e21_V_per_m2": 1.44, "asymmetry": 0.95, "Vzz_axis": "towards a neighbouring Al", "isotope": "27Al", "quadrupole_coupling_size_MHz": 5.09, "highest_NQR_line_MHz": 1.36}, "Al4": {"Vzz_1e21_V_per_m2": 3.02, "asymmetry": 0.12, "Vzz_axis": "at 86° to its shortest bond (to Co)", "isotope": "27Al", "quadrupole_coupling_size_MHz": 10.7, "highest_NQR_line_MHz": 3.2}}}, "structure": {"cell": {"a": 16.706, "b": 4.204, "c": 4.968, "beta": 106.61}, "sites": [["Co", "2a", 0, 0, 0], ["Pd", "4i", 0.3162, 0, 0.4053], ["Al", "4i", 0.0815, 0, 0.6822], ["Al", "4i", 0.1463, 0, 0.2491], ["Al", "4i", 0.2569, 0, 0.8454], ["Al", "4i", 0.467, 0, 0.7325]], "relaxed_in": "r²SCAN", "starting_structure": "a calculated one from the Alexandria database"}, "ground_state": {"method": "r²SCAN", "program": "our DFT code", "energy_above_hull_meV_per_atom": 68, "magnetic_order": "none"}, "notes_on_the_results": {"notes": ["By Löwdin's projections, Al1's p orbital along the axis of Vzz holds 0.79 electrons, and the two across it 0.66 each on average; Al2's p orbital along the axis of Vzz holds 0.81 electrons, and the two across it 0.71 each on average; Al4's p orbital along the axis of Vzz holds 0.63 electrons, and the two across it 0.79 each on average. These counts move charge from anions to cations, so they compare only between sites with like neighbours, and to about 0.03 electron. In our tests an imbalance of under 0.2 electron followed the gradient poorly.", "At Co and Pd, a coarser mesh of k-points may change the gradient by up to a quarter, or by 0.04 × 10²¹ V/m² where it is small.", "Where the asymmetry is near 1, Vzz's sign and axis say little."]}, "run_times": {"this_property": ["Our DFT code, r²SCAN single point with electric field gradients, 2 runs (11 atoms): 9 s (576 k-points) and 14 s (1,125 k-points) on 16 vCPUs (AMD EPYC).", "Our DFT code, r²SCAN single point (11 atoms, 576 k-points): 13 s on 16 vCPUs (AMD EPYC).", "Together these used 9.6 vCPU-minutes."]}}